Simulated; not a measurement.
{"formula": "La2CuTiO6", "space_group": "P2_1/c", "property": "magnetic ground state among collinear orders", "method": {"name": "r²SCAN+U (U = 3 eV on Cu and 1.4 eV on Ti)", "program": "dft", "known_error": "It can choose the wrong order, or give one to a crystal that really has none, and on three antiferromagnets of divalent Cu in our tests, r²SCAN with a U made the strongest coupling 1.3 to 1.9 times the measured one. Its competing phases and elements may have used one too. Put on one zero, their energies agreed within 0.13 meV per atom in nine of ten, but about one magnetic run in fifty ended in another state."}, "notes": ["The moments are spins alone, and a site's is that within a sphere whose radius is about 0.4 of its atom's shortest bond.", "A label such as O1 counts that element's sites, in the structure's order.", "In our tests on ten oxides and oxychlorides of divalent Cu, the gap in r²SCAN with a U missed measured ones by 0.4 eV on average, and was from 1.0 too narrow to 0.4 too wide."], "caution": "Some of these results are doubtful; see the notes after them.", "structure": {"cell": {"a": 5.62, "b": 5.742, "c": 9.466, "beta": 126.04}, "sites": [["La", "4e", 0.2569, 0.0459, 0.7497], ["Cu", "2a", 0, 0, 0], ["Ti", "2d", 0.5, 0, 0.5], ["O", "4e", 0.17, 0.0218, 0.2486], ["O", "4e", 0.2621, 0.6918, 0.0416], ["O", "4e", 0.35, 0.2198, 0.0427]], "relaxed_in": "r²SCAN+U (U = 3 eV on Cu and 1.4 eV on Ti)", "starting_structure": "a calculated one from the Materials Project"}, "values": {"magnetic_order": "antiferromagnetic", "kind_of_order_is_decided_in_this_method": true, "net_moment_μB_per_formula_unit": 0.0, "site_moments_μB": {"Cu": [0.72, -0.72], "O1": [0.06, -0.06], "O3": [0.03, -0.03]}, "list_of_orders": [{"order": "the ground state's order (spins opposed in none of the Cu–Cu pairs at 5.54 Å and all at 5.56 Å)", "energy_meV_per_magnetic_atom": -4.1}, {"order": "spins opposed in half of the Cu–Cu pairs at 5.54 Å, half at 5.56 Å and all at 5.74 Å", "energy_meV_per_magnetic_atom": -3.9}, {"order": "spins opposed in all of the Cu–Cu pairs at 5.54 Å and none at 5.56 Å", "energy_meV_per_magnetic_atom": -3.7}, {"order": "spins opposed in half of the Cu–Cu pairs at 5.54 Å, half at 5.56 Å and none at 5.74 Å", "energy_meV_per_magnetic_atom": -3.4}, {"order": "parallel spins", "energy_meV_per_magnetic_atom": 0}]}, "ground_state": {"method": "r²SCAN+U", "program": "dft", "energy_above_hull_meV_per_atom": 17}, "notes_on_the_results": {"notes": ["By their coarse meshes of k-points, the list's energies can be several meV off.", "Spins are parallel out to 5.54 Å, and opposed in all of the Cu–Cu pairs at 5.56 Å and in all at 5.62 Å. The spins form alternating (100) layers, 4.5 Å apart.", "This is the lowest state found from nine collinear starts. The list's distances and energies, per Cu, are from rougher runs with fewer k-points, on the structure relaxed from parallel spins. With the full k-points, and relaxed only where that promised a gain, this state lies 4.1 meV per Cu below parallel spins. Relaxing this order promised next to no gain, so its structure is the one to which the parallel start relaxed. The list leaves out further states, from +0.2 up.", "The electrons with a U may settle in several states, and this is the lowest that a search found in this cell."]}}